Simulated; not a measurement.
{"formula": "Rb3GdI4Br2", "space_group": "C2", "property": "lattice thermal conductivity", "of": {"temperature_K": 300}, "method": {"name": "the phonons' Boltzmann equation by relaxation times, with three-phonon and isotope scattering but none by spins, and wave-like tunnelling between branches, on forces from r²SCAN+rVV10", "program": "The DFT code and phono3py 4.13, with our own scripts for the force constants", "known_error": "In our tests near 300 K, some in PBEsol, crystals that were too anharmonic for this method or had imaginary modes came out at 0.3 to 4 times the measured value."}, "notes": ["I and Br are ordered here on sites with like surroundings, over which a real sample may mix them at random. The conductivity is the ordered model's. Scattering by disorder is left out, so the disordered alloy's may be several times lower, above all where it mixes unlike masses.", "The forces are those of the ferromagnetic state that was calculated, at 0 K. Heat that the spins carry is left out, and so is their scattering of phonons. That scattering would lower the lattice's part, above all where the spins are disordered. In our test at 300 K, MnF₂, MnO and MnTe, and NiO and Fe₂O₃ with a U, came out at 0.7 to 1.4 times their measured conductivities, but Cr₂O₃ at 3.4 times.", "An element's sites are numbered in the order in which the structure lists them.", "Wavevectors q are in the reciprocal axes of the conventional cell.", "The values leave out spin–orbit coupling.", "The remaining notes are on the crystal's structure and ground state.", "The gap of a halide in r²SCAN+rVV10 is typically 25 to 35% too narrow, by our tests.", "With spin–orbit coupling a gap in r²SCAN+rVV10 is usually too narrow, so it needn't be nearer the real one than the gap without.", "r²SCAN+rVV10 can choose the wrong magnetic order, or give one to a crystal that really has none."], "caution": "Some of these results are doubtful; see the notes after them.", "values": {"conductivity_W_per_m_K": null}, "structure": {"cell": {"a": 8.716, "b": 14.293, "c": 8.347, "beta": 111.93}, "sites": [["Rb", "2a", 0, 0, 0], ["Rb", "2a", 0, 0.3258, 0], ["Rb", "2b", 0, 0.8676, 0.5], ["Gd", "2a", 0, 0.6531, 0], ["I", "4c", 0.1891, 0.6596, 0.7548], ["I", "4c", 0.2322, 0.8021, 0.2366], ["Br", "4c", 0.2211, 0.5143, 0.1998]], "relaxed_in": "r²SCAN+rVV10", "starting_structure": "a calculated one, made by putting other elements into a structure from the Materials Project or the Crystallography Open Database and relaxing it with the learned potential PET-OMat"}, "ground_state": {"method": "r²SCAN+rVV10", "program": "dft", "energy_above_hull_meV_per_atom": 68, "magnetic_order": "ferromagnetic", "kind_of_order_is_decided_in_this_method": false}, "notes_on_the_results": {"notes": ["The conductivity isn't settled, since the fitted force constants give imaginary phonons, among them one of 7i cm⁻¹ at q = (1/2, 1/2, 1/2) (in the Brillouin zone of C2), with 43% of its kinetic energy on I (23% on I2 and 20% on I1), 42% on Rb (25% on Rb2 and 14% on Rb3) and 12% on Br, which may be the fit's error or a real instability.", "With the imaginary modes simply left out, phono3py gives 0.35 W/(m K) at 300 K, as a mean over directions, with principal values from 0.27 to 0.44. That is by relaxation times and tunnelling, and without four-phonon scattering. It may be far off, and counts as no value. In our test in DFT, five real crystals with modes of up to 110i cm⁻¹ came out at 0.3 to 1.9 times their measured conductivities.", "Its harmonic spectrum, by frozen waves, leaves it unsettled whether any mode is imaginary. The lowest came out at 7i cm⁻¹ at q = (1/2, 1/2, 1/2).", "The remaining notes are on the crystal's structure and ground state.", "The magnetic order is undecided, since the lowest states are too close to rank with confidence. The spins lie 8.3 Å or more apart and hardly couple, so they would be paramagnetic at all but the lowest temperatures."]}, "run_times": {"this_property": ["Drawing of randomly displaced supercells: 1 s on 4 vCPUs (AMD EPYC).", "r²SCAN+rVV10 single point, 146 runs (spin-polarised): from 7 s (30 atoms, 2 k-points) to 79 s (40 atoms, 4 k-points) on 16 vCPUs, summing to 43 min.", "PBEsol single point (10 atoms, 3×3×3 k-mesh, spin-polarised): 25 s on 4 vCPUs (Intel Xeon).", "PBEsol relaxation, 2 runs (10 atoms, spin-polarised): 19 s (84 k-points, 2 steps) and 28 s (3×3×3 k-mesh, 7 steps) on 16 vCPUs (Intel Xeon).", "PBEsol single point with band energies, 2 runs (10 atoms, 84 k-points, spin-polarised): 13 s (bands at 33 k-points) and 22 s (bands at 54 k-points) on 16 vCPUs (AMD EPYC).", "PBEsol DFPT permittivity and Born charges with their ground state (10 atoms, 36 k-points, further k-points of its own for the field's response, spin-polarised): 41 s on 16 vCPUs (AMD EPYC).", "phono3py, harmonic phonons, after a fit of force constants to given forces (10 atoms, 990 q-points): 91 s on 16 vCPUs (Intel Xeon).", "phono3py, phonon Boltzmann transport by relaxation times with three-phonon scattering, after a fit of force constants to given forces (10 atoms, 990 q-points): 4.1 min on 16 vCPUs (Intel Xeon).", "Together these used 14 vCPU-hours."]}}